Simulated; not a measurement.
{"formula": "AmSb", "space_group": "Fm-3m", "property": "surface energy and work function", "of": {"face": "(1 1 1)", "termination": "half a plane of Am, with Sb at 1.85 Å beneath it as cut"}, "method": {"name": "r²SCAN+rVV10 on a slab", "program": "dft", "known_error": "In our r²SCAN tests on four faces of Fe and Ni, work functions were 0.25 to 1.0 eV too low, and Fe's mean surface energy matched measurement; other magnets' are untested."}, "notes": ["The slab was started in the crystal's magnetic order, and no other was tried at the face.", "Its f electrons can settle in other orbitals than the crystal's, which isn't checked directly. In our tests that moved a metal's surface energy by about 0.1 J/m², and made an oxide's far too high.", "The surface stress is rough: in our test on one face of a metal, it went from 0.8 to 1.9 N/m with the mesh and the thickness.", "The moments are sizes, for each element's outermost atoms, however deep those lie. Each is within a sphere whose radius is about 0.4 of its atom's shortest bond, so a change in that bond at the face changes the value by that alone.", "The cut leaves half of one plane on each side, and a face that ends in a whole plane can have very different values.", "The cut breaks 17.4 Am–Sb (3.17 Å) bonds per nm², for the two new faces together.", "The values leave out spin–orbit coupling.", "The remaining notes are on the crystal's structure and ground state.", "Nearly all the compounds of Am from which the hull is built are copies of like elements' compounds, so a missing competing phase is likelier than usual.", "A partly filled 5f shell has several states in r²SCAN, and a calculation can end in one that is up to 0.1 eV per atom above the lowest, with another gap and another ranking of the magnetic orders. In our tests, r²SCAN's volumes for metals with moments on americium ran from 4 to 15% too large. In our tests against measurement, r²SCAN bound trivalent americium too weakly, by about 0.8 eV for each Am atom, and tetravalent by 0.4. So it can make americium divalent where it really isn't.", "The ground state's moments on americium are the spins alone, without the orbital moments that spin–orbit coupling brings. In trivalent americium, the usual kind, the orbital moment cancels the spin, so americium may really have no moment.", "DFT can miss strong correlation in the 5f bands of americium, so the real states at the Fermi level may be quite different.", "r²SCAN+rVV10 can give a metal moments that are too large, or that the real one lacks, and can choose the wrong order."], "caution": "The crystal's structure or ground state is in some doubt; see the notes after the results.", "values": {"surface_energy_J_per_m2": 1.35, "work_function_eV": 2.52, "tensile_surface_stress_averaged_over_directions_N_per_m": -0.1, "outer_atoms_move_out_from_slab_middle_A": {"Am": -0.32}, "moment_within_spheres_of_topmost_atoms_μB": {"Am": 6.56}, "their_moment_within_spheres_in_the_crystal_μB": {"Am": 6.37}}, "structure": {"cell": {"a": 6.341}, "sites": [["Am", "4a", 0, 0, 0], ["Sb", "4b", 0.5, 0.5, 0.5]], "relaxed_in": "r²SCAN+rVV10", "starting_structure": "a measured one from the Crystallography Open Database", "slab": {"atoms": 16, "thickness_A": 14.8, "surface_cell": {"a": 4.46, "b": 7.72, "gamma": 90.0}}}, "ground_state": {"method": "r²SCAN+rVV10", "program": "dft", "energy_above_hull_meV_per_atom": 42, "magnetic_order": "antiferromagnetic"}, "notes_on_the_results": {"notes": ["The slab is bare and stoichiometric. A learned potential (PET-OMat, with Pu for Am) chose its cut and starting positions, from which r²SCAN+rVV10 relaxed it. A reconstruction may have been missed, and no other thickness was tried.", "Another cut of this face gives 1.33 J/m².", "The remaining notes are on the crystal's structure and ground state.", "In its magnetic order, a distortion strains the crystal by up to 1.1%, which is averaged out in the structure that is given.", "Spin–orbit coupling takes the ground state's density of states at the Fermi level from 1.18 to 1.74 per eV per atom. So large a change may come from a sharp peak, and is then unreliable."]}, "run_times": {"this_property": ["The learned potential PET-OMat, first guess at the structure, which DFT may not use (4 atoms): 12 s on 4 vCPUs (Intel Xeon).", "The learned potential PET-OMat, screening and relaxations of candidate slabs, 3 runs (at most 96 atoms): from 21 s (1 face) to 51 s (8 faces) on 16 vCPUs (AMD EPYC), summing to 99 s.", "r²SCAN+rVV10 relaxation in a fixed cell, 4 runs (spin-polarised, cell with vacuum): from 5.5 min (20 atoms, 25 k-points, 4 steps) to 11 min (16 atoms, 45 k-points, 5 steps) on 16 vCPUs (Intel Xeon), summing to 36 min.", "r²SCAN+rVV10 single point, 7 runs (spin-polarised): from 55 s (4 atoms, 1,470 k-points) to 7.7 min (20 atoms, 49 k-points, cell with vacuum) on 16 vCPUs, summing to 24 min.", "Together these used 16 vCPU-hours.", "These runs were for 4 cuts of its faces together."]}}